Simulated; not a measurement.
{"formula": "CaMn(PO4)2", "space_group": "P-3", "property": "refractive index and optical absorption", "method": {"name": "r²SCAN+U by independent particles, moved to HSE06's gap, without excitons, local fields, phonons or spin–orbit coupling", "program": "dft", "known_error": "We have no test on magnets, and in our tests on 54 other crystals with direct gaps over 1.2 eV, it missed the refractive index measured below the gap by 3% on average."}, "notes": ["In a magnet one shift for all transitions is crude, and those within an ion's own shell, which colour many such crystals, are missing.", "The onsets share the error of HSE06's gap. In our tests on 44 magnetic insulators of 3d metals, HSE06 missed the measured gap, mostly an edge of absorption, by 0.7 eV on average, and was usually too wide.", "Coordinates of k are in the reciprocal axes of the conventional cell.", "The remaining notes are on the crystal's structure and ground state.", "In our tests on oxides, the gap in r²SCAN with a U missed measured ones by 0.5 eV on average, and was about as often too wide as too narrow.", "r²SCAN+U can choose the wrong magnetic order, or give one to a crystal that really has none."], "caution": "The crystal's structure or ground state is in some doubt; see the notes after the results.", "values": {"refractive_index_at_long_wavelengths": 1.98, "electronic_permittivity": 3.9, "refractive_index_at_589_nm": 2.07, "refractive_index_at_589_nm_by_polarisation": {"across c": 2.04, "along c": 2.12}, "birefringence_at_long_wavelengths": 0.062, "birefringence_at_589_nm": 0.075, "abbe_number": 12, "onset_of_direct_absorption_at_1_per_μm_eV": 3.35, "onset_above_band_gap_eV": 0.08, "onset_of_direct_absorption_at_10_per_μm_eV": 3.44, "direct_absorption_at_589_nm_per_μm": 0, "efficiency_of_an_ideal_solar_cell_0.5_μm_thick_by_direct_absorption_percent": 1.9}, "structure": {"cell": {"a": 4.737, "c": 6.89}, "sites": [["Ca", "1a", 0, 0, 0], ["Mn", "1b", 0, 0, 0.5], ["P", "2d", "1/3", "2/3", 0.2615], ["O", "2d", "1/3", "2/3", 0.0428], ["O", "6g", 0.0513, 0.3343, 0.3316]], "relaxed_in": "r²SCAN+U (U = 1.7 eV on Mn)", "starting_structure": "a calculated one from the Alexandria database"}, "ground_state": {"method": "r²SCAN+U", "program": "dft", "energy_above_hull_meV_per_atom": 45, "magnetic_order": "ferromagnetic", "kind_of_order_is_decided_in_this_method": false}, "notes_on_the_results": {"notes": ["Every transition is moved up by 1.11 eV, which makes the least direct gap 3.35 eV, as in HSE06. The band gap in HSE06 is 3.26 eV, and without phonons nothing is absorbed between the two.", "The transition across r²SCAN+U's least direct gap, at a point near k = (0.3, 0.32, 0.17), is weak: its Kane energy 2|p|²/m is 0.40 eV, as a mean over polarisations (0.60 across c and 0.00 along c). That is summed over the 2 transitions within about 0.03 eV of the lowest. No transition at that point up to 3.0 eV higher has a mean Kane energy of 1 eV. But absorption is strong just above that gap, so the transition across the least direct gap doesn't describe the edge.", "The polarisations' onsets lie close together: their spread, from where one reaches 1 per μm to where all do, is 0.07 eV.", "Up to 10 eV, the mean ε₂, smoothed by 0.1 eV, has 5 peaks, of which the lowest in energy and the most prominent are 3.0 at 3.6 eV, 3.0 at 4.2 eV, 4.6 at 5.1 eV and 2.5 at 9.1 eV.", "The remaining notes are on the crystal's structure and ground state.", "The crystal lies 45 meV per atom above another structure of this formula, one from OQMD in space group C2/m.", "The magnetic order is undecided, since the lowest states are too close to rank with confidence.", "The gap depends on the order: in r²SCAN+U and on the same k-points, another state, with opposed spins and no net moment, has a gap that is 0.06 eV wider."]}, "run_times": {"this_property": ["HSE06 single point with band energies (12 atoms, 48 k-points, bands at 5 k-points, spin-polarised): 22 s on 16 vCPUs (AMD EPYC).", "r²SCAN+U single point with independent-particle optics (12 atoms, 384 k-points, 85 bands, k·p interpolation between the k-points, spin-polarised): 32 s on 16 vCPUs (AMD EPYC).", "r²SCAN+U single point with independent-particle optics (12 atoms, 384 k-points, 1 k-point for the optics, 27 empty bands, spin-polarised): 18 s on 16 vCPUs (AMD EPYC).", "Together these used 19 vCPU-minutes."]}}